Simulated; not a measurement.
{"formula": "SrRuGe3", "space_group": "I4mm", "property": "orbital make-up of the electronic states", "method": {"name": "r²SCAN, with Löwdin's projections of the states", "program": "our DFT code", "known_error": "In our tests on 61 crystals, our DFT code and VASP agreed within 0.05 eV on a centre and 1 point on a share nine times in ten, but another choice of orbitals often changes a share by 10 to 60% of itself, and typically moves a centre by 0.1 eV, or by 0.3 for an early metal's d and 0.7 for a metal's p."}, "notes": ["Our DFT code projects the states on free atoms' orbitals, made orthogonal by Löwdin's method, and our own script averages over energy, so counts and shares are approximate.", "A shell's centre is the mean energy of the middle 80% of its filled states, over all its element's atoms, and its marks are the means around their 10% and 90% points. Its count includes its share of the bonds, so a formally empty shell has one too.", "Energies are from the Fermi level, and states are counted down to −12 eV, or −17 for Ge 4s and Ge 4p. A shell may have gaps between its marks, so its centre is a mean and needn't be a level. Weight in a distant band can pull a mark far out, and the centre too.", "Densities of states are of both spins, and are converged to about 5%, except beside narrow peaks and in dips. Those at the Fermi level are averaged over about 0.1 eV, so beside a steep edge they take in its tail.", "The rest of the states lies in shells that aren't named, such as most elements' outer s, or in no orbital, as between the atoms. Most metals' empty p shells aren't projected on, so their neighbours' counts and shares take in part of that weight.", "The empty d shell of Sr is projected on for the shares, and not for the counts.", "The d shell of Sr is wide enough to take in part of the neighbours' states, so its weight at the Fermi level can be too high."], "structure": {"cell": {"a": 4.47, "c": 10.153}, "sites": [["Sr", "2a", 0, 0, 0], ["Ru", "2a", 0, 0, 0.3484], ["Ge", "2a", 0, 0, 0.5829], ["Ge", "4b", 0, 0.5, 0.2464]], "relaxed_in": "r²SCAN", "starting_structure": "a calculated one from the Alexandria database"}, "values": {"filled_shells": {"Ru 4d": {"electrons_per_atom": 7.6, "centre_eV": -2.23, "lower_mark_eV": -4.6, "upper_mark_eV": -0.7}, "Ge 4s": {"electrons_per_atom": 1.5, "centre_eV": -8.27, "lower_mark_eV": -10.8, "upper_mark_eV": -3.6}, "Ge 4p": {"electrons_per_atom": 2.8, "centre_eV": -2.9, "lower_mark_eV": -7.2, "upper_mark_eV": -0.6}}, "states_at_the_fermi_level_per_eV_per_atom": 0.53, "mean_states_per_eV_per_atom_in_ranges_from_the_fermi_level": {"−1.5 to 0 eV": 0.66, "−0.3 to 0 eV": 0.59, "0 to 0.3 eV": 0.45, "0 to 1.5 eV": 0.35}, "shares_at_the_fermi_level_percent": {"Ge 4p": 41, "Ru 4d": 34, "Sr 4d": 15, "Ge 4s": 6, "the rest": 5}, "states_at_the_fermi_level_per_eV_per_atom_of_its_element": {"Sr 4d": 0.4, "Ru 4d": 0.9, "Ge 4s": 0.056, "Ge 4p": 0.36}}, "ground_state": {"method": "r²SCAN", "program": "our DFT code", "energy_above_hull_meV_per_atom": 63, "magnetic_order": "none"}, "notes_on_the_results": {"notes": ["Within 1.5 eV of the Fermi level the density of states, per eV and atom and averaged over about 0.1 eV, is highest (1.00) at the lower end of that range. Within 1.5 eV of the Fermi level it is lowest (0.27) at +1.10 eV."]}, "run_times": {"this_property": ["Our DFT code, r²SCAN single point with density of states, 2 runs (5 atoms, 9×9×9 k-mesh, 16×16×16 k-mesh for the density of states): 58 to 66 s each on 4 vCPUs (AMD EPYC).", "Of these, the runs added for the analysis of the shells (methods run: r²SCAN) used 3.9 vCPU-minutes.", "Of these, the runs added for the analysis of the Fermi level (methods run: r²SCAN) used 4.4 vCPU-minutes.", "A calculation may also rest on runs that weren't added for it."]}}